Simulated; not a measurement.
{"conductor": "Mo (bcc)", "space_group": "Im-3m (229)", "shape": "a free-standing (100) film", "atoms_in_the_bare_cut's_repeat": "Mo4", "cover_on_the_upper_face": "N", "nominal_thickness_nm_at_r²SCAN's_lattice": 0.63, "series": ["The (100) films of Mo (bcc), with N on the upper face", "Covers on the 0.63 nm (100) film of Mo (bcc)"], "about": "The ballistic conductance counts the channels that are open along the current, with the atoms at rest. It's the most that this perfect periodic structure could pass, with ideal contacts, and isn't a resistivity: a real line conducts far less once it's longer than a mean free path, and roughness can scatter its surface's states most.", "method": "Plane-wave PAW DFT in VASP, in r²SCAN, PBEsol and RPBE, at 450 eV, with the datasets N and Mo_pv, about 13 Å of vacuum and no dipole correction. The structure is r²SCAN's, and in PBEsol and RPBE it's scaled evenly to that method's own bulk volume, without being relaxed again. The self-consistent run, which gives the work function, has a Gaussian smearing of 0.06 eV, and k-points that span 60 Å or more. In its fixed potential we took the bands and their slopes at 1889 k-points in r²SCAN, on a mesh that is 3 times as fine near the Fermi level. Our own script then continued each level linearly across its cell of that mesh, found the chemical potential at 300 K, and averaged the number of open channels over the electrons' energies. The bulk's values are calculated likewise, along the same direction. The nominal thickness is that of a layer that holds the conductor's atoms at the bulk's mean volume for an atom. The adsorption energy is over the bare film and half of a molecule of N2, at 0 K and with no zero-point energy, so a negative one binds. 1 fΩ m² is 10⁻¹⁵ Ω m², and one quantum is 77.5 µS.", "structure_found_by": "It's a flat cut through the crystal. It keeps r²SCAN's bulk lattice along its plane, in the shortest repeat. PBEsol relaxed all its atoms, both as cut and from a shaken start with no symmetry. The shaken one ended no lower, to within 4 meV, so r²SCAN then relaxed the other. Longer repeats and other packings weren't searched, so it needn't be the lowest form, and a real film might reconstruct or break up. One N atom in each repeat was then set on the upper face at 6 places in turn, and the whole film was shaken and relaxed in PBEsol. Those ended up to 0.00 eV apart, and r²SCAN relaxed the lowest, in any symmetry that it nearly had and that cost it no energy. Other coverages, other orders and starts beneath the face weren't tried. The cover has one atom in each repeat of the bare film, or 10.1 per nm². It's perfectly ordered, so it changes the bands but scatters nothing. Its atoms lie 3.2 Å apart, in rows that are 3.2 Å apart and run at 0° to [001] and 45° to [011]. r²SCAN's relaxation has 0.1 eV of smearing, and k-points that span 40 Å or more. With those it also tried a start with parallel moments and one with mixed signs. The cell is 0.025 eV lower with moments, so it was relaxed again with them, and the other methods start from those. Each method's final run also started from larger moments, whose state is taken, with no further relaxation, if it's over 3 meV lower. Another magnetic order may be lower still. The bare film, with which it's compared, is magnetic.", "tests": "Our sums gave free electrons' exact conductance within 1% in one, two and three dimensions, but they can miscount at a node or a small gap, usually upwards, unless the mesh there is very fine. Several metals' bulk conductances are within about 1% of those that a second code, our DFT code, gave by another method, and CoSi's and CuAl2's within 3%. A finer mesh moved most tested bulks' by at most about 1%. In seven films, of Cu, Ru, Mo, NiAl, MoP, CoSi and NbAs, a cutoff of 600 eV, 5 Å more vacuum, denser k-points or a finer mesh for the bands moved r²SCAN's conductance by at most 1.1%, its excess energy by 0.4% and its work function by 0.03 eV (0.7%). ", "lab_check": "The conductance hasn't been checked against measurements. The work functions missed our check, on 24 clean faces of ten elements, in films of 1.5 nm or more, against Derry, Kern and Worth's recommended values (as arXiv:1902.07811 quotes them). On average r²SCAN's were 0.28 eV (5.9%) off, PBEsol's 0.20 eV (4.2%) and RPBE's 0.41 eV (8.7%), mostly too low, where our mark was 5%. Their changes between faces were 38 to 43% off, against a mark of 35%, though about 89% had the right sign.", "doubts": ["Some of these results are doubtful; see the notes after them."], "results": {"r²SCAN": {"ballistic_conductance_along": {"[001]": {"in_quanta_of_2e2_over_h_per_nm_of_width": 8.2, "per_area_of_the_cross_section_per_fOhm_m2": 1.01, "the_bulk's_per_fOhm_m2": 1.23, "over_the_bulk's": 0.818, "over_the_bare_film's": 0.841, "quanta_with_the_chemical_potential_shifted_by_eV": {"-0.2": 7.88, "-0.1": 8.27, "+0.1": 8.91, "+0.2": 9.28}, "percent_in_the_up_spin": 53, "conductivity_over_the_bulk's_if_all_states_had_one_lifetime": 0.471}, "[011]": {"in_quanta_of_2e2_over_h_per_nm_of_width": 7.99, "per_area_of_the_cross_section_per_fOhm_m2": 0.981, "the_bulk's_per_fOhm_m2": 1.15, "over_the_bulk's": 0.853, "over_the_bare_film's": 0.885, "quanta_with_the_chemical_potential_shifted_by_eV": {"-0.2": 7.81, "-0.1": 8.07, "+0.1": 8.8, "+0.2": 9.28}, "percent_in_the_up_spin": 53, "conductivity_over_the_bulk's_if_all_states_had_one_lifetime": 0.471}}, "density_of_states_at_the_chemical_potential_per_eV_and_atom_of_the_conductor": 0.921, "the_bulk's_density_of_states": 0.543, "mean_of_the_two_faces'_work_functions_eV": 3.6, "adsorption_energy_eV_per_atom": -1.9, "moments_in_the_atoms'_spheres_muB": {"least": -0.46, "most": 1.11, "sum": 0.7}}, "PBEsol": {"lengths_scaled_by": 0.992, "ballistic_conductance_along": {"[001]": {"in_quanta_of_2e2_over_h_per_nm_of_width": 11.2, "per_area_of_the_cross_section_per_fOhm_m2": 1.39, "the_bulk's_per_fOhm_m2": 1.31, "over_the_bulk's": 1.06, "over_the_bare_film's": 1.0, "quanta_with_the_chemical_potential_shifted_by_eV": {"-0.2": 8.97, "-0.1": 9.86, "+0.1": 10.7, "+0.2": 10.9}, "percent_in_the_up_spin": 53, "conductivity_over_the_bulk's_if_all_states_had_one_lifetime": 0.525}, "[011]": {"in_quanta_of_2e2_over_h_per_nm_of_width": 11.0, "per_area_of_the_cross_section_per_fOhm_m2": 1.36, "the_bulk's_per_fOhm_m2": 1.23, "over_the_bulk's": 1.1, "over_the_bare_film's": 1.1, "quanta_with_the_chemical_potential_shifted_by_eV": {"-0.2": 8.45, "-0.1": 9.59, "+0.1": 10.8, "+0.2": 10.8}, "percent_in_the_up_spin": 54, "conductivity_over_the_bulk's_if_all_states_had_one_lifetime": 0.525}}, "density_of_states_at_the_chemical_potential_per_eV_and_atom_of_the_conductor": 1.5, "the_bulk's_density_of_states": 0.584, "mean_of_the_two_faces'_work_functions_eV": 3.89, "adsorption_energy_eV_per_atom": -2.11, "moments_in_the_atoms'_spheres_muB": {"least": 0.0, "most": 0.15, "sum": 0.22}}, "RPBE": {"lengths_scaled_by": 1.0062, "ballistic_conductance_along": {"[001]": {"in_quanta_of_2e2_over_h_per_nm_of_width": 10.8, "per_area_of_the_cross_section_per_fOhm_m2": 1.31, "the_bulk's_per_fOhm_m2": 1.25, "over_the_bulk's": 1.05, "over_the_bare_film's": 0.979, "quanta_with_the_chemical_potential_shifted_by_eV": {"-0.2": 8.48, "-0.1": 9.77, "+0.1": 10.3, "+0.2": 10.4}, "percent_in_the_up_spin": 54, "conductivity_over_the_bulk's_if_all_states_had_one_lifetime": 0.526}, "[011]": {"in_quanta_of_2e2_over_h_per_nm_of_width": 10.6, "per_area_of_the_cross_section_per_fOhm_m2": 1.29, "the_bulk's_per_fOhm_m2": 1.17, "over_the_bulk's": 1.11, "over_the_bare_film's": 1.08, "quanta_with_the_chemical_potential_shifted_by_eV": {"-0.2": 8.01, "-0.1": 9.51, "+0.1": 10.3, "+0.2": 10.4}, "percent_in_the_up_spin": 54, "conductivity_over_the_bulk's_if_all_states_had_one_lifetime": 0.526}}, "density_of_states_at_the_chemical_potential_per_eV_and_atom_of_the_conductor": 1.51, "the_bulk's_density_of_states": 0.602, "mean_of_the_two_faces'_work_functions_eV": 3.64, "adsorption_energy_eV_per_atom": -1.36, "moments_in_the_atoms'_spheres_muB": {"least": -0.01, "most": 0.22, "sum": 0.31}}}, "agreement_on_the_conductance_per_area": {"[001]": {"range_across_methods_as_percent_of_their_mean": 31, "it_is": "above the bulk's in some methods, and below it in others"}, "[011]": {"range_across_methods_as_percent_of_their_mean": 31, "it_is": "above the bulk's in some methods, and below it in others"}}, "inside_the_film": {"about": "In r²SCAN. The shares of the conductance along [001] weigh each state by its projections on the atoms' spheres, which favour d orbitals.", "layers": 4, "spacings_of_the_top_layers_in_the_bulk_and_here_A": [[1.577, 1.758], [1.577, 1.594], [1.577, 1.427]], "the_cover": {"atoms_per_nm2": 10.1, "height_over_the_conductor's_highest_atom_A": 0.27, "bonds_within_1.25_times_its_shortest_A": {"Mo": [2.03, 2.25, 2.25, 2.25, 2.25]}, "percent_of_the_conductance": 3.5}, "percent_of_the_conductance_by_layer_from_the_top": [["Mo", 29.3], ["Mo", 17.5], ["Mo", 12.5], ["Mo", 37.1]]}, "structure_in_r²SCAN": {"repeat_A": [[3.1541, 0.0, 0.0], [0.0, 3.1541, 0.0]], "currents'_directions": {"[001]": [1.0, 0.0, 0.0], "[011]": [0.707, -0.707, 0.0]}, "atoms_A": [["Mo", 1.908, 1.478, 7.766], ["Mo", 0.332, -0.099, 9.192], ["Mo", 1.91, 1.478, 10.786], ["Mo", 0.334, -0.099, 12.545], ["N", -1.244, 1.478, 12.813]], "their_moments_muB": [0.98, -0.32, 0.31, -0.44, 0.03]}, "notes_on_the_results": {"doubts": ["It has moments in r²SCAN, unlike the bulk in these runs. r²SCAN tends to overestimate a metal's moments, so they may be too large or spurious.", "The methods differ by over half on the largest moment, which is part of their spread."]}, "run_times": ["r²SCAN relaxation of a bulk crystal, in VASP, 2 runs (1 atoms): 13 to 24 s each on 16 vCPUs (AMD EPYC).", "r²SCAN bands of a bulk crystal, in VASP (1 atoms): 185 s on 16 vCPUs (AMD EPYC).", "PBEsol relaxation of a bulk crystal, in VASP, 2 runs (1 atoms): 6 to 12 s each on 16 vCPUs (AMD EPYC).", "PBEsol bands of a bulk crystal, in VASP (1 atoms): 104 s on 16 vCPUs (AMD EPYC).", "RPBE relaxation of a bulk crystal, in VASP, 2 runs (1 atoms): 9 to 10 s each on 16 vCPUs (AMD EPYC).", "RPBE bands of a bulk crystal, in VASP (1 atoms): 79 s on 16 vCPUs (AMD EPYC).", "PBEsol relaxation of a film, in VASP, 9 runs (4 to 5 atoms): 30 to 578 s each on 16 vCPUs (AMD EPYC, Intel Xeon).", "r²SCAN relaxation of a film, in VASP, 4 runs (4 to 5 atoms): 95 to 632 s each on 16 vCPUs (AMD EPYC, Intel Xeon).", "r²SCAN single point of a film, in VASP, 7 runs (4 to 5 atoms): 144 to 725 s each on 16 vCPUs (AMD EPYC, Intel Xeon).", "r²SCAN bands of a film, in VASP, 2 runs (4 to 5 atoms): 2,200 to 4,287 s each on 16 vCPUs (AMD EPYC).", "r²SCAN single point of a bulk crystal, in VASP (1 atoms): 25 s on 16 vCPUs (Intel Xeon).", "PBEsol bands of a film, in VASP, 2 runs (4 to 5 atoms): 1,002 to 1,772 s each on 16 vCPUs (AMD EPYC, Intel Xeon).", "PBEsol single point of a film, in VASP, 3 runs (4 to 5 atoms): 89 to 205 s each on 16 vCPUs (AMD EPYC, Intel Xeon).", "PBEsol single point of a bulk crystal, in VASP (1 atoms): 27 s on 16 vCPUs (Intel Xeon).", "RPBE bands of a film, in VASP, 2 runs (4 to 5 atoms): 1,170 to 2,567 s each on 16 vCPUs (AMD EPYC, Intel Xeon).", "RPBE single point of a film, in VASP, 3 runs (4 to 5 atoms): 101 to 273 s each on 16 vCPUs (AMD EPYC, Intel Xeon).", "RPBE single point of a bulk crystal, in VASP (1 atoms): 15 s on 16 vCPUs (AMD EPYC).", "PBEsol relaxation of a film, in VASP, which ended unfinished, 2 runs (5 atoms): 460 to 695 s each on 16 vCPUs (AMD EPYC).", "r²SCAN relaxation of a molecule, in VASP, 2 runs (2 atoms): 21 to 35 s each on 16 vCPUs (AMD EPYC).", "r²SCAN single point of a molecule, in VASP (2 atoms): 20 s on 16 vCPUs (AMD EPYC).", "PBEsol relaxation of a molecule, in VASP, 2 runs (2 atoms): 8 to 25 s each on 16 vCPUs (AMD EPYC, Intel Xeon).", "PBEsol single point of a molecule, in VASP (2 atoms): 11 s on 16 vCPUs (AMD EPYC).", "RPBE relaxation of a molecule, in VASP, 2 runs (2 atoms): 7 to 18 s each on 16 vCPUs (AMD EPYC, Intel Xeon).", "RPBE single point of a molecule, in VASP (2 atoms): 19 s on 16 vCPUs (AMD EPYC)."]}